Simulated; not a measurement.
{"formula": "ScZnGaGe", "space_group": "Pmmm", "property": "orbital make-up of the electronic states", "method": {"name": "r²SCAN, with Löwdin's projections of the states", "program": "our DFT code", "known_error": "In our tests on 61 crystals, our DFT code and VASP agreed within 0.05 eV on a centre and 1 point on a share nine times in ten, but another choice of orbitals often changes a share by 10 to 60% of itself, and typically moves a centre by 0.1 eV, or by 0.3 for an early metal's d and 0.7 for a metal's p."}, "notes": ["Our DFT code projects the states on free atoms' orbitals, made orthogonal by Löwdin's method, and our own script averages over energy, so counts and shares are approximate.", "A shell's centre is the mean energy of the middle 80% of its filled states, over all its element's atoms, and its marks are the means around their 10% and 90% points. Its count includes its share of the bonds, so a formally empty shell has one too.", "In our tests against measurement (in arXiv:1505.05245 and arXiv:2007.11150), r²SCAN put the d states of Zn and Cd 1.6 to 3.2 eV too high.", "Energies are from the Fermi level, and states are counted down to −17 eV. A shell may have gaps between its marks, so its centre is a mean and needn't be a level. Weight in a distant band can pull a mark far out, and the centre too.", "Densities of states are of both spins, and are converged to about 5%, except beside narrow peaks and in dips. Those at the Fermi level are averaged over about 0.1 eV, so beside a steep edge they take in its tail.", "The rest of the states lies in shells that aren't named, such as most elements' outer s, or in no orbital, as between the atoms. Most metals' empty p shells aren't projected on, so their neighbours' counts and shares take in part of that weight.", "The d shell of Sc is wide enough to take in part of the neighbours' states, so its weight in the filled states and at the Fermi level can be too high."], "values": {"filled_shells": {"Sc 3d": {"electrons_per_atom": 2.2, "centre_eV": -2.39, "lower_mark_eV": -6.8, "upper_mark_eV": -0.4}, "Zn 3d": {"electrons_per_atom": 9.9, "centre_eV": -7.76, "lower_mark_eV": -8.0, "upper_mark_eV": -7.4}, "Ga 4s": {"electrons_per_atom": 1.3, "centre_eV": -6.5, "lower_mark_eV": -10.2, "upper_mark_eV": -2.2}, "Ga 4p": {"electrons_per_atom": 2.4, "centre_eV": -3.78, "lower_mark_eV": -9.3, "upper_mark_eV": -0.8}, "Ge 4s": {"electrons_per_atom": 1.5, "centre_eV": -8.73, "lower_mark_eV": -10.9, "upper_mark_eV": -3.6}, "Ge 4p": {"electrons_per_atom": 3.0, "centre_eV": -3.55, "lower_mark_eV": -7.5, "upper_mark_eV": -1.2}}, "states_at_the_fermi_level_per_eV_per_atom": 0.4, "mean_states_per_eV_per_atom_in_ranges_from_the_fermi_level": {"−1.5 to 0 eV": 0.33, "−0.3 to 0 eV": 0.41, "0 to 0.3 eV": 0.37, "0 to 1.5 eV": 0.4}, "shares_at_the_fermi_level_percent": {"Sc 3d": 38, "Ga 4p": 22, "Ge 4p": 15, "Ge 4s": 5, "Ga 4s": 5, "Zn 3d": 1, "the rest": 14}, "states_at_the_fermi_level_per_eV_per_atom_of_its_element": {"Sc 3d": 0.62, "Zn 3d": 0.013, "Ga 4s": 0.074, "Ga 4p": 0.36, "Ge 4s": 0.079, "Ge 4p": 0.25}}, "structure": {"cell": {"a": 3.945, "b": 4.006, "c": 4.252}, "sites": [["Sc", "1a", 0, 0, 0], ["Zn", "1g", 0, 0.5, 0.5], ["Ga", "1d", 0.5, 0, 0.5], ["Ge", "1f", 0.5, 0.5, 0]], "relaxed_in": "r²SCAN", "starting_structure": "a calculated one from the Alexandria database"}, "ground_state": {"method": "r²SCAN", "program": "our DFT code", "energy_above_hull_meV_per_atom": 54, "magnetic_order": "none"}, "notes_on_the_results": {"notes": ["Within 1.5 eV of the Fermi level the density of states, per eV and atom and averaged over about 0.1 eV, is highest (0.47) at the upper end of that range. Within 1.5 eV of the Fermi level it is lowest (0.25) at −0.80 eV."]}, "run_times": {"this_property": ["Our DFT code, r²SCAN single point with density of states (4 atoms, 648 k-points, 4,352-point k-mesh for the density of states): 33 s on 4 vCPUs (AMD EPYC)."]}}